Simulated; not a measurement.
{"formula": "Cs2HgPu3O12", "space_group": "C2/m", "property": "effective masses", "method": {"name": "r²SCAN without spin–orbit coupling or phonons, as the bare bands' conductivity masses, averaged over each edge's carriers at 300 K", "program": "The DFT code and BoltzTraP2 26.3.1"}, "notes": ["A carrier's mass is the harmonic mean over directions.", "The distance to the next band is the least at one k-point, among the states within 0.1 eV of the edge.", "The masses are averaged over magnetic domains.", "A density-of-states mass is that of one band with both spins which would hold as many carriers.", "The moments are held in their order, which a real crystal may have lost at 300 K. Another order, even of nearly the same energy, can halve or double a heavy mass.", "Values are capped at 50 mₑ. A heavier mass is only rough, and the interpolation's noise can make it far too light.", "In reality an actinide's 5f bands are much changed by spin–orbit coupling and by correlation, which are left out, so the figures for any edge that is made of them are only a rough guide.", "Coordinates of k are in the reciprocal axes of the conventional cell.", "The remaining notes are on the crystal's structure and ground state.", "A partly filled 5f shell has several states in r²SCAN, and a calculation can end in one that is up to 0.1 eV per atom above the lowest, with another gap and another ranking of the magnetic orders. An order of the 5f electrons can distort a crystal far more here than it really does: in our tests it strained a cubic one by 3.5%.", "r²SCAN puts the filled 5f levels of plutonium too high and the empty ones too low, so the real gap may be much wider than r²SCAN's, as it was by 1.5 to 2 eV in our tests of three dioxides.", "With spin–orbit coupling a gap in r²SCAN is usually too narrow, so it needn't be nearer the real one than the gap without.", "r²SCAN can choose the wrong magnetic order, or give one to a crystal that really has none."], "caution": "Some of these results are doubtful; see the notes after them.", "structure": {"cell": {"a": 12.722, "b": 7.979, "c": 7.596, "beta": 122.16}, "sites": [["Cs", "4i", 0.3928, 0, 0.6357], ["Hg", "2a", 0, 0, 0], ["Pu", "2c", 0, 0, 0.5], ["Pu", "4e", 0.25, 0.25, 0], ["O", "4i", 0.1039, 0, 0.4083], ["O", "4i", 0.3067, 0, 0.0248], ["O", "8j", 0.1059, 0.211, 0.7127], ["O", "8j", 0.1496, 0.1954, 0.1081]], "relaxed_in": "r²SCAN", "starting_structure": "a calculated one from the Alexandria database"}, "values": {"electron_mass_mₑ": 11, "electron_masses_by_direction_mₑ": {"at 20° from the normal to the ab plane": 6.2, "along b": 10, "at 20° from a": "over 50"}, "electron_density_of_states_mass_mₑ": 5.4, "effective_density_of_conduction_states_at_300_K_per_cm3": 3.2e+20, "conduction_bottom_at": "Γ", "distance_to_the_next_conduction_band_of_its_spin_eV": 0.09, "distance_to_the_conduction_bottom_of_the_other_spin_eV": 0.14, "hole_mass_mₑ": 4.5, "hole_masses_by_direction_mₑ": {"at 18° from the normal to the ab plane": 2.4, "at 18° from a": 7.5, "along b": 7.6}, "hole_density_of_states_mass_mₑ": 2.7, "effective_density_of_valence_states_at_300_K_per_cm3": 1.1e+20, "valence_top_at": "zone-boundary point k = (0, 0, 0.5)", "distance_to_the_next_valence_band_of_its_spin_eV": 0.36, "distance_to_the_valence_top_of_the_other_spin_eV": 0.52}, "ground_state": {"method": "r²SCAN", "program": "dft", "energy_above_hull_meV_per_atom": 46, "magnetic_order": "ferrimagnetic", "kind_of_order_is_decided_in_this_method": false}, "notes_on_the_results": {"notes": ["Electrons, whose edge lies at Γ: 6.23 mₑ at 20° from the normal to the ab plane, 10.0 along b and 69 at 20° from a, with a harmonic mean of 10.9. Their density-of-states mass, that of one band with both spins which would hold as many carriers as all their valleys do, is 5.44 mₑ. At the edge's own wavevector, the next band of its spin lies 0.17 eV higher. Among the states within 0.1 eV of the edge, that vertical distance falls to about 0.09 eV. The other spin's edge lies about 0.14 eV higher.", "HSE06 puts the conduction bottom at zone-boundary point k = (1, 0, −0.5), so the electrons' masses may differ from these.", "The gap of these bands, 1.01 eV, is well under HSE06's, 2.39, so their edges may be other states than the real ones, or have other shapes.", "The remaining notes are on the crystal's structure and ground state.", "The crystal's relaxation began in space group R-3m with 18 atoms in the primitive cell, and didn't keep that symmetry.", "The ground state's moments on plutonium are the spins alone, without the orbital moments that spin–orbit coupling brings. The real moments on plutonium, and their order, may be quite different, or they may vanish.", "The magnetic order is undecided, since the lowest states are too close to rank with confidence.", "The gap depends on the order: in r²SCAN and on the same k-points, another state, with opposed spins and no net moment, has a gap that is 0.14 eV wider."], "on_the_method": {"known_error": "We have no test on magnets or on bands as narrow as its electrons' and holes', whose masses depend strongly on the functional, and whose real carriers often hop as small polarons."}}, "run_times": {"this_property": ["r²SCAN single point with band energies, 4 runs (18 atoms, 5×5×5 k-mesh, spin-polarised): from 4.4 min (bands at 106 k-points) to 8.5 min (bands at 320 k-points) on 16 vCPUs (Intel Xeon), summing to 26 min.", "BoltzTraP2, band interpolation and Boltzmann transport (18 atoms, 11 bands, 367 irreducible k-points): 5 s on 4 vCPUs (AMD EPYC).", "Together these used 6.8 vCPU-hours."]}}